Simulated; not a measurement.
{"molecule": "Mo(NtBu)2H2", "what": "The cross section and rate for the ionisation of bis(tert-butylimido)dihydridomolybdenum by electrons, with its polarisability, in the gas", "formula": "C8H20MoN2", "ligands": {"NtBu": "tert-butylimido"}, "about": "Each species is calculated as one molecule in vacuum, in its lowest form found. Molecules are chosen to fill series, and some have never been made.", "series": ["The ions of Mo(NtBu)2X2, in the gas", "The ions of Mo(NtBu)ₙH2, in the gas", "The ions of Mo(NtBu)2Hₙ, in the gas"], "method": {"structure": "The lowest form found of the neutral, a singlet, from starts that the learned potential OrbMol-v2 proposed. It was relaxed in ωB97X-D3(BJ), in PySCF.", "cross_section": "The binary-encounter-Bethe (BEB) model of Kim and Rudd (Phys. Rev. A 50, 3954), a formula with no fitted constant, on the binding and kinetic energies of Hartree–Fock orbitals from PySCF 2.15.1. Those are in def2-TZVP. The level with the largest share (96%) of the orbital that ωB97X-D3(BJ)'s ion lacks is moved to ωB97M-V's vertical ionisation energy, as is any that lies above that, and the others keep Hartree–Fock's energies, which are often too deep. The rates depend strongly on those levels, so they're rougher than the peak. It's the total over all the ions that a collision gives, but leaves out excitation followed by autoionisation. Orbitals of like energies are listed together. Atoms beyond Ne have that basis uncontracted, and SBKJC core potentials, after Huo and Kim (Chem. Phys. Lett. 319, 576). Ionisation from those cores is left out.", "on_G₀W₀'s_levels": "The same sum, on ωB97X-D3(BJ)'s orbitals in that basis, with their binding energies from PySCF's G₀W₀ (density-fitted, by analytic continuation), and with no level moved. Each estimates a band of the photoelectron spectrum, without spin–orbit coupling, though beyond about 20 eV a real band often breaks up into satellites. Levels that DFT puts deeper than 40 eV only keep DFT's energies, and are marked so. A level's make-up is Löwdin's, in the free atoms' orbitals.", "dipole_and_polarisability": "ωB97M-V without its VV10 term, in PySCF, with all electrons in x2c-TZVPPall and diffuse functions. The polarisability is the electronic part alone, from the dipole in small static fields."}, "checks_against_measurements": ["On 1 measured peak cross section of a transition metal's compound, BEB on Hartree–Fock's levels is off by 0.30 Å² (2.0%), but that is too few to judge. BEB on G₀W₀'s levels is off by 9.7%.", "The rates, and the cross sections away from the peak, aren't checked.", "On 23 measured first photoelectron bands of transition metals' compounds (mostly closed shells), G₀W₀ is off by a mean of 0.25 eV (2.6%) and at most 0.7 eV, which passes the limit of 5% that was set beforehand. Their deeper levels aren't checked.", "On 16 measured polarisabilities (of hydrides, halides, three metallocenes and OsO4), ωB97M-V is off by a mean of 0.31 Å³ (3.6%), which passes the limit of 6% that was set beforehand, as do its trends. It had no case like this one, so this counts as unchecked."], "doubts": ["Some of these results are doubtful; see the notes after them."], "vertical_ionisation_energy_eV": {"ωB97M-V": 8.9, "PBE0-D3(BJ)": 8.63, "r²SCAN-D4": 8.46, "B2GP-PLYP-D3(BJ)": 9.41}, "Hartree–Fock_orbitals_[binding_eV,kinetic_eV,electrons]": [[9.9, 34.9, 2], [10.1, 44.1, 2, "moved to the ionisation energy"], [11.4, 42.6, 4], [12.3, 31.0, 2], [12.7, 20.3, 2], [13.0, 34.9, 2], [13.4, 33.5, 6], [14.1, 28.6, 4], [14.2, 37.6, 4], [15.0, 27.2, 8], [16.5, 27.5, 6], [16.8, 27.1, 2], [17.3, 32.7, 4], [20.2, 42.8, 4], [25.5, 34.8, 8], [26.9, 47.9, 4], [31.7, 43.4, 4], [52.6, 50.0, 6], [84.0, 33.0, 2], [305.7, 435.9, 16], [423.6, 602.0, 4]], "BEB_cross_section_Å²": {"10 eV": 0.165, "12 eV": 0.816, "15 eV": 3.15, "20 eV": 9.65, "30 eV": 19.4, "50 eV": 27.5, "70 eV": 29.4, "100 eV": 28.9, "200 eV": 23.1, "500 eV": 13.6, "1000 eV": 8.25}, "its_peak": {"eV": 76, "Å²": 29.5}, "BEB_rate_coefficient_for_Maxwellian_electrons_m³_per_s": {"kT = 2 eV": {"value": 5.6e-16, "with_the_methods'_highest_and_lowest_ionisation_energies": [5e-16, 6.3e-16]}, "kT = 3 eV": {"value": 4.8e-15, "with_the_methods'_highest_and_lowest_ionisation_energies": [4.6e-15, 5.1e-15]}, "kT = 5 eV": {"value": 3.4e-14, "with_the_methods'_highest_and_lowest_ionisation_energies": [3.3e-14, 3.5e-14]}, "kT = 10 eV": {"value": 1.9e-13, "with_the_methods'_highest_and_lowest_ionisation_energies": [1.9e-13, 1.9e-13]}}, "on_G₀W₀'s_levels": {"G₀W₀_levels_[binding_eV,kinetic_eV,electrons,make-up]": [[9.2, 36.4, 2, "56% N 2p, 28% H 1s"], [9.2, 44.8, 2, "64% N 2p"], [10.3, 44.5, 2, "42% N 2p, 26% Mo 4d"], [10.5, 43.6, 2, "34% Mo 4d, 33% N 2p"], [10.9, 33.3, 2, "43% Mo 4d, 39% H 1s"], [11.4, 21.4, 2, "55% H 1s, 21% Mo 4d"], [12.0, 35.8, 2, "63% C 2p, 26% H 1s"], [12.4, 34.2, 6, "57% C 2p, 28% H 1s"], [12.9, 38.8, 4, "43% C 2p, 25% H 1s"], [13.2, 29.3, 4, "57% C 2p, 41% H 1s"], [14.0, 27.9, 8, "57% C 2p, 33% H 1s"], [15.3, 28.5, 6, "65% C 2p, 23% H 1s"], [15.5, 28.0, 2, "62% C 2p, 24% H 1s"], [15.7, 33.5, 4, "50% C 2p"], [17.8, 43.8, 4, "26% C 2p, 21% H 1s"], [22.5, 35.6, 8, "47% C 2s, 32% H 1s"], [22.9, 48.6, 4, "32% N 2s, 25% C 2s"], [26.8, 43.5, 4, "46% C 2s, 24% N 2s"], [46.4, 49.8, 6, "96% Mo 4p", "DFT's"], [73.4, 33.1, 2, "94% Mo 4s", "DFT's"], [279.8, 435.5, 16, "99% C 1s", "DFT's"], [392.3, 601.3, 4, "100% N 1s", "DFT's"]], "BEB_cross_section_Å²": {"10 eV": 0.233, "12 eV": 1.33, "15 eV": 4.94, "20 eV": 12.8, "30 eV": 23.6, "50 eV": 32.2, "70 eV": 33.9, "100 eV": 32.8, "200 eV": 25.9, "500 eV": 15.1, "1000 eV": 9.16}, "its_peak": {"eV": 72, "Å²": 33.9}, "BEB_rate_coefficient_for_Maxwellian_electrons_m³_per_s": {"kT = 2 eV": 8.3e-16, "kT = 3 eV": 6.9e-15, "kT = 5 eV": 4.5e-14, "kT = 10 eV": 2.4e-13}, "agreement": "Its first level, at 9.16 eV, is 3% above ωB97M-V's vertical ionisation energy. Its peak is 15% above that on Hartree–Fock's levels, and its rate at kT = 3 eV is 42% above theirs."}, "in_ωB97M-V": {"dipole_moment_D": 2.18, "mean_polarisability_Å³": 24.8}, "atoms_in_ωB97X-D3(BJ)_Å": "Mo 0.000 0.000 0.000; C 3.691 0.645 0.758; C 3.029 0.409 -0.606; C 3.009 1.698 -1.436; C 3.757 -0.706 -1.370; N 1.669 -0.037 -0.383; H 3.683 -0.281 1.352; H 3.150 1.419 1.323; H 4.735 0.971 0.627; H 2.476 1.535 -2.385; H 4.036 2.026 -1.661; H 2.501 2.504 -0.888; H 3.743 -1.641 -0.789; H 4.806 -0.422 -1.554; H 3.267 -0.891 -2.337; C -1.849 3.324 1.426; C -0.544 2.989 0.690; C 0.666 3.332 1.567; C -0.479 3.733 -0.651; N -0.552 1.565 0.423; H -1.907 2.772 2.376; H -1.901 4.403 1.642; H -2.718 3.047 0.811; H 0.642 2.747 2.499; H 0.662 4.403 1.824; H 1.603 3.105 1.040; H 0.438 3.467 -1.197; H -0.489 4.822 -0.486; H -1.342 3.464 -1.279; H -0.133 -0.915 1.459; H -0.793 -0.352 -1.493", "notes_on_the_results": {"doubts": ["In the reference determinant of B2GP-PLYP-D3(BJ), Mo(NtBu)2H2⁺ at the neutral's structure is a mixture of spins (⟨S²⟩ is 1.07, against 0.75 for a pure doublet), which makes B2GP-PLYP-D3(BJ) less sure."]}, "run_times": ["ωB97X-D3(BJ) relaxations of a neutral species, with its vibrations, and its single points in four functionals and with spin–orbit coupling, and its ions at that structure, its Hartree–Fock orbitals and its dipole in small fields, in PySCF (31 atoms): 2,186 s on 16 vCPUs (Intel Xeon).", "ωB97X-D3(BJ) single points of a neutral and its cation, with the neutral's Hartree–Fock orbitals and G0W0 levels, in PySCF (31 atoms): 268 s on 16 vCPUs (AMD EPYC)."]}